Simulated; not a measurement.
{"formula": "BaAg2Sn2", "space_group": "I4/mmm", "property": "dilute substitutional solute", "of": {"solute": "As"}, "method": {"name": "r²SCAN supercell, relaxed in a fixed cell and corrected for its strain", "program": "dft", "known_error": "In pure non-magnetic metals, plain r²SCAN missed 22 measured heats of solution by 0.13 eV on average and up to 0.5, 32 changes of volume by 0.6 Å³ and up to 3.8, with transition metals' the worst, and 18 bindings with a vacancy by 0.07 eV and up to 0.2, and all three heats at saturation were 0.3 to 0.7 eV too high; no compound was checked."}, "notes": ["One atom of As took the place of one of Sn or Ag or Ba in a supercell of 50 atoms that repeats every 10.8 Å, and the atoms were relaxed in the fixed cell. Each of three unlike sites was calculated.", "The values leave out spin–orbit coupling."], "caution": "Some of these results are doubtful; see the notes after them.", "structure": {"cell": {"a": 4.85, "c": 11.504}, "sites": [["Ba", "2a", 0, 0, 0], ["Ag", "4d", 0, 0.5, 0.25], ["Sn", "4e", 0, 0, 0.3746]], "relaxed_in": "r²SCAN", "starting_structure": "a measured one from the Crystallography Open Database"}, "values": {"replaces": "Sn", "heat_of_solution_from_its_element_eV": -0.77, "chemical_potential_of_the_replaced_atom_for_that_heat_from_its_element_eV": -0.35, "heat_of_solution_at_saturation_eV": 0.32, "change_of_volume_Å3_per_solute_atom": -9.3}, "ground_state": {"method": "r²SCAN", "program": "dft", "energy_above_hull_meV_per_atom": 0, "magnetic_order": "none"}, "notes_on_the_results": {"notes": ["Its heat of solution on Sn is −0.77 eV, counted from black As (space group Cmce, not its usual form), so dissolving it gives off heat. That is for the growth of the host that favours the solute most, with a chemical potential, counted from the element at 0 K, of −0.35 eV for Sn, in equilibrium with elemental Ag and solid Ba₂AgSn₃ (structure by analogy). The heat would be 0.28 eV on Ag and 1.84 eV on Ba, in the growth that favours each. So those differences needn't be site preferences. The As prefers the site of Sn to that of Ag by 1.09 eV where the host is grown poorest in Sn, and the site of Sn to that of Ag by 0.80 eV where it is poorest in Ag or Ba. At saturation the heat on Sn is 0.32 eV, with chemical potentials, counted from the elements at 0 K, of −0.80 eV for As and −0.06 eV for Sn, in equilibrium with elemental Ag, solid BaAgAs from the Materials Project and solid Ba₃Ag₄Sn₈ (structure by analogy). That heat depends on how stable solid Ba₃Ag₄Sn₈ really is, for which only a predicted structure was used. The higher the heat at saturation, the less dissolves.", "With the As on Sn, relaxing moves the nearest atoms: 4 Ag by 0.18 Å inwards; 1 Sn by 0.08 Å outwards. The As ends 0.24 Å off the site, and as nearest neighbours has 1 Sn at 2.73 Å and 4 Ag at 2.77 Å. By the cell's stress and the host's bulk modulus, each atom of As would shrink the crystal by 9.3 Å³, or 34% of a mean atom's volume. This state has no moments, and no run started with one on the solute.", "On Ag the As would change the volume by +4.8 Å³, and has 4 Sn at 2.82 to 2.85 Å. On Ba it would change the volume by −3.8 Å³, ends 1.44 Å off the site, and has 4 Sn at 2.93 to 3.05 Å, 2 Ag at 2.96 to 3.09 Å and 1 Ba at 3.45 Å.", "No site between the atoms was calculated. Each cell was relaxed again after the As had been pushed 0.3 Å off its place, so that no symmetry could hold it. That lowered the cell's energy by 1.26 eV for the lone As on Ba, and the results above are for that form. A lower form may still have been missed. Zero-point motion and the entropy of vibrations are left out.", "The remaining notes are on the crystal's structure and ground state.", "Learned potentials relaxed some other structures of this formula and put them higher, and DFT didn't calculate them, so one may still be lower."]}, "run_times": {"this_property": ["Choice of a supercell: 2 s on 16 vCPUs (AMD EPYC).", "r²SCAN single point, 14 runs: from 26 s (5 atoms, 1,200 k-points) to 5.8 min (50 atoms, 120 k-points) on 16 vCPUs (AMD EPYC), summing to 39 min.", "r²SCAN relaxation in a fixed cell, 10 runs (50 atoms, 12 k-points): from 44 s (6 steps) to 2.4 min (12 steps) on 16 vCPUs (AMD EPYC), summing to 11 min.", "Together these used 13 vCPU-hours.", "Its runs, timed or not, include those on the perfect crystal, but not any shared ones behind its elements' energies and its competing phases."]}}